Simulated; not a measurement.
{"formula": "Rb2Se2O7", "space_group": "C2/c", "property": "band gap under pressure", "method": {"name": "r²SCAN, from cells of slightly less and more volume with the shape and atoms relaxed, at 0 K", "program": "dft", "known_error": "In our tests of r²SCAN on nine mostly stiff crystals without moments, the gap's dE/d ln V was on average 1.0 eV from the measured one and its dE/dP 7 meV per GPa, though a soft crystal's error per GPa can be many times that."}, "notes": ["The remaining notes are on the crystal's structure and ground state.", "The gap in r²SCAN is typically 20 to 30% too narrow, by our tests."], "caution": "Some of these results are doubtful; see the notes after them.", "structure": {"cell": {"a": 13.161, "b": 7.807, "c": 7.807, "beta": 94.01}, "sites": [["Rb", "8f", 0.1453, 0.1457, 0.3601], ["Se", "8f", 0.1046, 0.3232, 0.8645], ["O", "4e", 0, 0.5656, 0.25], ["O", "8f", 0.0561, 0.2066, 0.0101], ["O", "8f", 0.1574, 0.2062, 0.7239], ["O", "8f", 0.1729, 0.4837, 0.9343]], "relaxed_in": "r²SCAN", "starting_structure": "a calculated one from the Materials Project"}, "values": {"gap_slope_with_pressure_meV_per_GPa": 42.8, "gap_slope_with_log_volume_eV": -0.95, "least_direct_gap_slope_with_log_volume_eV": -1.21, "hydrostatic_bulk_modulus_GPa": 22.1}, "ground_state": {"method": "r²SCAN", "program": "dft", "energy_above_hull_meV_per_atom": 0, "band_gap_eV": 4.07, "magnetic_order": "none"}, "notes_on_the_results": {"notes": ["With 2% less and more volume (steps of 0.02 in ln V), and the shape and atoms relaxed, the pressure changes by +0.47 and −0.41 GPa, which is a bulk modulus of 22.1 GPa. Each 1% of volume changes a by 0.36%, b by 0.36% and c by 0.26%, and the angles too.", "The r²SCAN gap changes by +20 meV when squeezed and by −18 meV when stretched, so dE/d ln V is −0.95 eV and dE/dP is 42.8 meV per GPa.", "The least direct gap changes by +25 meV when squeezed and by −23 meV when stretched, so its dE/d ln V is −1.21 eV and its dE/dP is 55.0 meV per GPa.", "A slope of under 1 eV in the volume is within the method's error, so even its sign is unsure.", "The remaining notes are on the crystal's structure and ground state.", "Learned potentials relaxed some other structures of this formula and put them higher, and DFT didn't calculate them, so one may still be lower."]}, "run_times": {"this_property": ["r²SCAN relaxation in a fixed cell, 7 runs (22 atoms, 5×5×5 k-mesh): from 15 s (1 step) to 49 s (9 steps) on 16 vCPUs (AMD EPYC), summing to 4.0 min.", "r²SCAN single point with band energies, 3 runs (22 atoms, 24 k-points): from 8 s (bands at 34 k-points) to 11 s (bands at 48 k-points) on 16 vCPUs (AMD EPYC), summing to 29 s.", "Together these used 71 vCPU-minutes."]}}